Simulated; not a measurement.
{"formula": "Ca2LaSbO6", "space_group": "Pc", "property": "relaxed structure and formation energy", "method": {"name": "r²SCAN", "program": "dft", "known_error": "On oxides and halides in our tests, it missed measured formation enthalpies by 0.07 eV per atom and volumes by 1% on average. Its competing phases and elements may have used any of our builds. Put on one zero, their energies agreed within 0.13 meV per atom in nine of ten, but about one magnetic run in fifty ended in another state."}, "notes": ["A learned potential took the relaxation's first steps, and DFT finished it. No distortion of lower symmetry was looked for, except any that an order of spins or orbitals brings, so the crystal may be unstable against one.", "The values with spin–orbit coupling rest on a further run, with no atom moved. All the others leave it out.", "The hull is built from a list of measured and predicted phases of these elements, in the same method. Most of those were relaxed by a learned potential and then loosely by DFT, which in a few left the potential's cell as it was.", "A label such as Ca1 counts that element's sites, in the structure's order.", "The formation energy is relative to fcc Ca, double hcp La, rhombohedral Sb and O₂ molecules.", "The relaxed crystal is itself among the listed phases, one from the Materials Project.", "The gap in r²SCAN is typically 20 to 30% too narrow, by our tests."], "structure": {"cell": {"a": 5.67, "b": 5.891, "c": 9.947, "beta": 124.74}, "sites": [["Ca", "2a", 0, 0.1965, 0], ["Ca", "2a", 0.2312, 0.2475, 0.7476], ["La", "2a", 0.4639, 0.3012, 0.4945], ["Sb", "2a", 0.7293, 0.249, 0.2456], ["O", "2a", 0.0651, 0.0664, 0.2983], ["O", "2a", 0.3927, 0.4312, 0.1938], ["O", "2a", 0.4859, 0.0288, 0.6801], ["O", "2a", 0.6156, 0.2963, 0.0171], ["O", "2a", 0.8511, 0.1983, 0.4758], ["O", "2a", 0.9708, 0.4693, 0.8123]], "relaxed_in": "r²SCAN", "before_relaxation": {"source": "a calculated one from the Alexandria database", "space_group": "Pc", "cell": {"a": 5.713, "b": 5.946, "c": 10.048, "beta": 124.65}, "sites": [["Ca", "2a", 0, 0.1984, 0], ["Ca", "2a", 0.2305, 0.2465, 0.747], ["La", "2a", 0.4612, 0.3025, 0.4932], ["Sb", "2a", 0.7286, 0.249, 0.245], ["O", "2a", 0.0679, 0.0676, 0.2992], ["O", "2a", 0.3907, 0.4323, 0.1926], ["O", "2a", 0.4838, 0.0303, 0.6764], ["O", "2a", 0.617, 0.301, 0.0166], ["O", "2a", 0.8444, 0.1946, 0.4746], ["O", "2a", 0.9746, 0.4699, 0.8147]]}}, "values": {"formation_energy_eV_per_atom": -2.918, "energy_above_hull_meV_per_atom": 0, "cohesive_energy_eV_per_atom": 5.69, "band_gap_eV": 4.68, "gap_is_direct": false, "least_direct_gap_eV": 4.94, "density_g_per_cm3": 5.31, "volume_Å3_per_atom": 13.65, "magnetic_order": "none", "formation_energy_with_spin_orbit_eV_per_atom": -2.915, "band_gap_with_spin_orbit_eV": 4.68, "least_direct_gap_with_spin_orbit_eV": 4.94, "dimensions_of_bonding": 3, "is_polar": true, "nearest_neighbours_Å": {"Sb–O": 1.98, "Ca–O": 2.26, "La–O": 2.39}, "neighbours": {"Ca1": "8 O at 2.36 to 3.00 Å [1 more O at 3.45 Å]", "Ca2": "6 O at 2.26 to 2.32 Å [CaO₆ octahedron, angles 85 to 95°]", "La": "8 O at 2.39 to 2.98 Å [1 more O at 3.43 Å]", "Sb": "6 O (2 at 1.98, 3 at 2.00 and 1 at 2.01 Å) [SbO₆ octahedron]", "O1": "1 Sb at 1.98 Å, 3 Ca (1 at 2.26, 1 at 2.72 and 1 at 2.88 Å) and 1 La at 2.41 Å", "O2 and O6": "1 Sb at 1.98 to 2.01 Å, 2 Ca at 2.29 to 2.40 Å and 2 La at 2.67 to 2.98 Å", "O3": "1 Sb at 2.00 Å, 3 Ca (1 at 2.30, 1 at 2.63 and 1 at 3.00 Å) and 1 La at 2.39 Å", "O4 and O5": "1 Sb at 2.00 Å, 2 Ca at 2.32 to 2.44 Å and 1 La at 2.39 to 2.49 Å"}, "shortest_distances_of_other_pairs_Å": {"Ca–Ca": 3.31, "Ca–La": 3.34, "Ca–Sb": 3.35, "La–Sb": 3.35}, "lowest_mixture_of_other_formulas": [{"formula": "Ca2La3Sb3O14", "space_group": "R-3m", "share_of_atoms": 0.733, "formation_energy_eV_per_atom": -2.784, "structure_is_by_analogy": true}, {"formula": "CaO", "space_group": "Fm-3m", "share_of_atoms": 0.267, "formation_energy_eV_per_atom": -3.219, "structure_is_from": "the Materials Project"}], "energy_above_that_mixture_meV_per_atom": -18}, "notes_on_the_results": {"notes": ["Through its 8 O, Ca1 shares faces with 1 Ca and 1 Sb, edges with 2 Ca, 4 La and 2 Sb, and corners with 5 Ca, 2 La and 1 Sb. Through its 6 O, Ca2 shares faces with 1 Ca and 1 La, edges with 2 Ca and 2 La, and corners with 1 Ca (Ca–O–Ca 111°), 1 La and 6 Sb. Through its 8 O, La shares faces with 1 Ca and 1 Sb, edges with 6 Ca and 2 Sb, and corners with 3 Ca, 4 La and 1 Sb. Through its 6 O, Sb shares faces with 1 Ca and 1 La, edges with 2 Ca and 2 La, and corners with 7 Ca and 1 La.", "Learned potentials relaxed some other structures of this formula and put them higher, and DFT didn't calculate them. The nearest are in space groups P2_1/c and Pn-3, and are estimated to lie about 65 and 140 meV per atom higher.", "No moments survive from a start with parallel spins.", "The band gap is indirect, from a point near k = (0.08, 0.5, 0.21) to Γ. The least direct gap lies at Γ. Here k is in the reciprocal axes of the conventional cell."]}, "run_times": {"relaxation_and_ground_state": ["The learned potential PET-MAD, first guess at the structure, which DFT may not use (20 atoms): 17 s on 4 vCPUs (AMD EPYC).", "r²SCAN single point, 2 runs (20 atoms): 13 s (24 k-points) and 27 s (36 k-points, spin-polarised) on 4 vCPUs (AMD EPYC).", "r²SCAN single point (20 atoms, 150 k-points): 16 s on 16 vCPUs (AMD EPYC).", "r²SCAN relaxation (20 atoms, 36 k-points, 5 steps): 13 s on 16 vCPUs (AMD EPYC).", "r²SCAN single point with band energies (20 atoms, 36 k-points, bands at 97 k-points): 30 s on 16 vCPUs (AMD EPYC).", "r²SCAN single point with band energies (20 atoms, 36 k-points, bands at 15 k-points): 24 s on 4 vCPUs (AMD EPYC).", "r²SCAN+SOC single point with band energies (20 atoms, 24 k-points, bands at 14 k-points): 24 s on 16 vCPUs (AMD EPYC).", "Together these used 28 vCPU-minutes."]}}